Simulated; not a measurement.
{"formula": "LuCo3B2", "space_group": "P6/mmm", "property": "relaxed structure and ground state", "method": {"name": "vdW-DF2", "program": "VASP 6.6.1", "in_general": "The crystal is relaxed with density functional theory in VASP, a plane-wave PAW code, using vdW-DF2, a nonlocal van der Waals functional, with spin. DFT starts from a learned potential's guess (PET-MAD or PET-OMat) where that lies near the starting structure, and from the starting structure too where the guess goes far. A few collinear magnetic orders are tried wherever a moment survives, and the relaxation keeps the starting symmetry unless such an order lowers it. All this is at 0 K, for perfectly ordered crystals, without zero-point energy, spin–orbit coupling or a Hubbard U. VASP gives the energies, forces and stresses, and our own optimiser moves the atoms and the cell, with the stress corrected for the finite cutoff."}, "values": {"volume_Å3_per_atom": 11.26, "density_g_per_cm3": 9.18, "formation_energy_eV_per_atom": -0.404, "band_gap_eV": 0.0, "magnetic_order": "none"}, "structure": {"cell": {"a": 5.047, "c": 3.062}, "sites": [["Lu", "1a", 0, 0, 0], ["Co", "3g", 0.5, 0, 0.5], ["B", "2c", "1/3", "2/3", 0]], "relaxed_in": "vdW-DF2", "starting_structure": "a measured one from the Crystallography Open Database", "before_relaxation": {"space_group": "P6/mmm", "cell": {"a": 4.959, "c": 3.035}, "sites": [["Lu", "1a", 0, 0, 0], ["Co", "3g", 0.5, 0, 0.5], ["B", "2c", "1/3", "2/3", 0]]}}, "measured": ["Measured at an unlisted temperature: a = 4.959 Å and c = 3.035 Å (Dopovidi Akademii Nauk Ukrains'koi RSR, Seriya A: Fiziko-Tekhnichni ta Matematichni Nauki, page 939, 1969; COD 1510620). The relaxed volume is 4.5% larger."], "notes_on_the_results": {"notes": ["Relaxed LuCo₃B₂: space group P6/mmm, 6 atoms in the primitive cell, 11.26 Å³ per atom, 9.18 g/cm³", "Neighbours: Lu has 6 B at 2.91 Å, 12 Co at 2.95 Å and 2 Lu at 3.06 Å. Co has 4 B at 2.11 Å, 4 Co at 2.52 Å and 4 Lu at 2.95 Å. B has 6 Co at 2.11 Å and 3 Lu at 2.91 Å [BCo₆Lu₃ tricapped trigonal prism].", "Formation energy: −0.404 eV per atom, from hcp Lu (space group P6_3/mmc), ferromagnetic hcp Co (space group P6_3/mmc) and α-rhombohedral B (space group R-3m).", "Magnetism: no moments. No lower state came from starting with parallel or opposed spins.", "Band gap (vdW-DF2): none, so it is a metal. The density of states at the Fermi level, averaged over about 0.1 eV, is 0.54 per eV per atom."]}, "run_times": {"this_calculation": ["VASP, vdW-DF2 single point, 14 runs: from 29 s (6 atoms, 96 k-points, spin-polarised, light settings) to 4.3 min (12 atoms, 264 k-points, spin-polarised, light settings) on 16 vCPUs, summing to 21 min.", "The learned potential PET-OMat, finite-difference Hessian to precondition DFT's relaxation, 2 runs (6 atoms): 8 to 11 s each on 4 vCPUs (Intel Xeon).", "VASP, vdW-DF2 relaxation, 2 runs (6 atoms, 4 steps): 2.8 min (360 k-points) and 3.0 min (832 k-points) on 16 vCPUs.", "VASP, vdW-DF2 single point with band energies (6 atoms, 832 k-points, bands at 168 k-points): 83 s on 16 vCPUs (AMD EPYC).", "Together these used 7.6 vCPU-hours."]}}